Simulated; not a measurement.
{"formula": "Pd2PtTe4", "space_group": "C2/m", "property": "optical response and colour of a metal", "method": {"name": "r²SCAN", "program": "dft", "known_error": "In our tests on 21 metals, its reflectance near 633 nm missed the measured one by 4 percentage points in the median, but by 19 to 28 in copper, TiN and AuAl₂, and in an earlier test by 38 in VN."}, "notes": ["The spectrum is that of independent particles, without local fields or spin–orbit coupling. The free electrons' damping isn't calculated, but taken as 0.1 eV. The transitions between bands are smeared by 0.1 eV, and their lifetimes, which would smooth peaks and dips, are left out.", "A reflectance is a flat surface's at normal incidence, and the colour is that of its mirror reflection in daylight. They and ε are means over polarisations. The film is free-standing and has that mean ε, and the sunlight is AM1.5G. The sphere is far smaller than the wavelength, and a value for a range is a mean over photon energy.", "The lowest plasmon is taken as the first energy at which ε₁ rises through zero with an ε₂ under 2, or under 5 if that zero is sharp. The strongest peak of energy loss can lie far higher. Over 8 eV ε₁ often grazes zero, so the plasmon can be many eV wide, and another zero could have counted. Its energy hasn't been tested against measurement."], "values": {"unscreened_plasma_energy_of_free_electrons_eV": 4.18, "least_unscreened_plasma_energy_over_polarisations_eV": 3.66, "polarisation_of_plasmon_and_onset": "in the direction in which the crystal conducts best", "lowest_plasmon_eV": 17.84, "interband_onset_eV": null, "reflectance_percent": {"450 nm": 58, "550 nm": 65, "633 nm": 69, "650 nm": 70}, "permittivity_at_633_nm": {"ε1": -12, "ε2": 15}, "interband_ε2": {"0.5 eV": 100, "0.75 eV": 73, "1 eV": 49, "1.25 eV": 37, "1.5 eV": 26, "2 eV": 14, "3 eV": 7.3, "5 eV": 6.1}, "plasmonic_quality_−ε1/ε2_at_633_nm": 0.79, "colour_CIELAB": {"L*": 85, "a*": 0, "b*": 7, "C*": 7}, "sunlight_absorbed_by_an_opaque_piece_percent": 31, "daylight_through_a_10_nm_film_percent": 30, "width_of_hyperbolic_range_eV": 0.0, "absorption_of_a_small_sphere_in_water_um2_per_um3": {"400 to 700 nm": 24, "700 to 1350 nm": 3.7}, "mean_interband_ε2_from_800_to_2500_nm": 54}, "structure": {"cell": {"a": 13.118, "b": 4.201, "c": 6.971, "beta": 120.73}, "sites": [["Pd", "4i", 0.2644, 0, 0.2842], ["Pt", "2a", 0, 0, 0], ["Te", "4i", 0.113, 0, 0.4553], ["Te", "4i", 0.3643, 0, 0.0163]], "relaxed_in": "r²SCAN", "starting_structure": "a calculated one from the Alexandria database"}, "ground_state": {"method": "r²SCAN", "program": "dft", "energy_above_hull_meV_per_atom": 88, "magnetic_order": "none"}, "notes_on_the_results": {"notes": ["The free electrons' plasma energy is 4.18 eV (5.0 at 15° from a, 3.8 along b and 3.7 at 45° from c). The plasmon is given for light polarised in the direction in which the crystal conducts best. That polarisation's ε₁ first rises through zero at 5.10 eV, but with an ε₂ of 5.8 that is too damped to count as a plasmon. The lowest zero that is sharp, or has little loss, is the plasmon at 17.84 eV.", "For light polarised in the direction in which the crystal conducts best, the ε₂ of the transitions between bands is already over 1 at 0.3 eV, the lowest energy that is looked at, so no onset is given. A clear window, in which it stays under 1 just above the plasmon, is looked for only where the plasmon lies under 5 eV.", "At 633 nm, by axis, ε is −18 + 12i at 7° from a, −12 + 16i along b and −7.1 + 18i nearly perpendicular to the ab plane. Depending on the polarisation, the reflectance runs from 61 to 78%, a contrast of 17 points.", "The absorption of a small sphere of it in water has no strong, clear peak between 0.5 and 5 eV, but rises to 68 μm² per μm³ by 5 eV. The sphere's plasmon needs ε₁ near −3.5 and a small ε₂.", "From 4.01 eV to 5.80 eV, ε₁ is negative for one polarisation and positive for another, and that is the widest of several such stretches. But to count as hyperbolic it has to be larger in size than ε₂ in both, and no such range is 0.05 eV wide. Within that stretch it comes nearest at 5.32 eV, where ε is −1.4 + 5.4i at 48° from a and 1.4 + 6.3i along b."]}, "run_times": {"this_property": ["r²SCAN single point with independent-particle optics (7 atoms, 384 k-points, 123 bands, k·p interpolation between the k-points): 3.4 min on 4 vCPUs (AMD EPYC)."]}}